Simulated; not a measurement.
{"formula": "Ag2In2GeO6", "space_group": "C2/m", "property": "lattice thermal conductivity", "of": {"temperature_K": 300}, "method": {"name": "the phonons' Boltzmann equation with three-phonon, four-phonon and isotope scattering, and wave-like tunnelling between branches, on forces from r²SCAN", "program": "The DFT code, phono3py 4.13 and FourPhonon 1.3, with our own scripts for the force constants", "known_error": "In our test of r²SCAN near 300 K on 44 crystals that are bonded in three dimensions, it lay typically 13% above single crystals' measured values and 50% above polycrystals', and one in ten was off by a factor of 2."}, "notes": ["The crystal is taken as perfectly ordered, and any mixing of its elements on one kind of site, as in a solid solution, would usually lower the conductivity, and greatly if their masses differ widely.", "The conductivity is a mean over directions, for the perfect lattice as it is at 0 K, whether or not that survives to this temperature.", "The force constants were fitted to the forces in 128 randomly displaced supercells, with Born charges found by perturbation theory with r²SCAN.", "The strongest bonds set the cubic forces' share, which says little of a loosely held atom.", "The carriers' medians are weighted by the heat that each mode carries, and that of the free path needn't be the product of the other two. These medians follow whichever modes still carry the heat, so more scattering can raise them.", "Branches are counted from the lowest at each wavevector.", "The phonons' mesh has 810 wavevectors, and a listed mode's share of the heat is that of all its equivalent wavevectors together. The modes nearest Γ also stand for the longer waves that the mesh misses, so their shares, and those of the lowest frequencies, depend on the mesh. The four-phonon rates are sampled at random, so the lifetime and share of a mode that is scattered mostly that way can be far off.", "Tunnelling between branches is in the conductivity, and is left out of the shares of the heat and of the medians.", "An element's sites are numbered in the order in which the structure lists them.", "Wavevectors q are in the reciprocal axes of the conventional cell.", "The remaining notes are on the crystal's structure and ground state.", "r²SCAN puts Cu's and Ag's filled d levels too high, so such a compound's gap is typically 0.8 to 1.5 eV too narrow, and can close."], "values": {"conductivity_W_per_m_K": 9.8, "conductivity_by_axis_W_per_m_K": {"a": 8.4, "b": 7.7, "c": 13}, "principal_conductivities_W_per_m_K": [7.5, 7.7, 14], "isotopically_pure_conductivity_W_per_m_K": 9.9, "conductivity_in_100_nm_grains_W_per_m_K": 5.7, "conductivity_by_axis_within_one_100_nm_grain_W_per_m_K": {"a": 5.9, "b": 5.2, "c": 5.7}, "frequency_below_which_heat_is_carried_in_100_nm_grains_cm-1": {"50%": 106, "90%": 209}, "percent_of_heat_by_the_lowest_three_branches_in_100_nm_grains": 23, "lattice_thermal_diffusivity_mm2_per_s": 4.4, "isochoric_heat_capacity_MJ_per_m3_K": 2.25, "heat_carriers": {"median_free_path_nm": 49, "median_speed_km_per_s": 3.1, "median_lifetime_ps": 17, "percent_of_heat_capacity_that_carries_half_the_heat": 0.96}, "frequency_below_which_heat_is_carried_cm-1": {"50%": 56, "90%": 189}, "percent_of_heat_by_frequency_cm-1": {"0 to 25": 29, "25 to 50": 20, "50 to 75": 12, "75 to 100": 6, "100 to 125": 9, "125 to 150": 7, "150 to 175": 5, "175 to 200": 5, "200 to 225": 3, "over 225": 4}, "percent_of_heat_by_branch": {"1": 36, "2": 10, "3": 3, "4": 9, "5": 6, "6": 2, "7 to 33": 34}, "modes_that_carry_the_most_heat": [{"branch": 1, "at": "q = (1/9, 0, 0)", "equivalent_wavevectors": 2, "frequency_cm-1": 11, "speed_km_per_s": 4.7, "lifetime_ps": 290, "percent_of_heat": 8.1}, {"branch": 1, "at": "q = (1/9, 1/5, 0)", "equivalent_wavevectors": 4, "frequency_cm-1": 15, "speed_km_per_s": 3.8, "lifetime_ps": 180, "percent_of_heat": 5.5}, {"branch": 1, "at": "q = (1/9, 1/5, −1/9)", "equivalent_wavevectors": 4, "frequency_cm-1": 25, "speed_km_per_s": 4.6, "lifetime_ps": 83, "percent_of_heat": 3.4}, {"branch": 2, "at": "q = (1/9, 0, −1/9)", "equivalent_wavevectors": 2, "frequency_cm-1": 24, "speed_km_per_s": 5.3, "lifetime_ps": 79, "percent_of_heat": 2.5}, {"branch": 1, "at": "q = (2/9, 1/5, 0)", "equivalent_wavevectors": 4, "frequency_cm-1": 26, "speed_km_per_s": 3.7, "lifetime_ps": 74, "percent_of_heat": 1.6}, {"branch": 1, "at": "q = (0, 1/5, 1/9)", "equivalent_wavevectors": 4, "frequency_cm-1": 23, "speed_km_per_s": 2.8, "lifetime_ps": 93, "percent_of_heat": 1.6}, {"branch": 1, "at": "q = (2/9, 1/5, −1/9)", "equivalent_wavevectors": 4, "frequency_cm-1": 24, "speed_km_per_s": 3.0, "lifetime_ps": 93, "percent_of_heat": 1.3}, {"branch": 1, "at": "q = (2/9, 0, 0)", "equivalent_wavevectors": 2, "frequency_cm-1": 24, "speed_km_per_s": 4.0, "lifetime_ps": 94, "percent_of_heat": 1.3}], "heat_capacity_weighted_anharmonic_linewidth_percent_of_frequency": 2.7, "that_linewidth_without_four_phonon_scattering_percent": 1.7, "cubic_forces_at_classical_thermal_displacements_percent_of_harmonic": 16, "four_phonon_percent_of_heat_carrying_phonons_scattering": 16, "tunnelling_percent_of_conductivity": 3}, "structure": {"cell": {"a": 5.431, "b": 9.468, "c": 6.268, "beta": 96.61}, "sites": [["Ag", "4g", 0, 0.1563, 0], ["In", "4h", 0, 0.3368, 0.5], ["Ge", "2c", 0, 0, 0.5], ["O", "4i", 0.3133, 0, 0.659], ["O", "8j", 0.123, 0.1524, 0.3308]], "relaxed_in": "r²SCAN", "starting_structure": "a calculated one from the Alexandria database"}, "ground_state": {"method": "r²SCAN", "program": "dft", "energy_above_hull_meV_per_atom": 70, "magnetic_order": "none"}, "notes_on_the_results": {"notes": ["The direction of the lowest principal value lies 21° from a.", "The conductivity would be 40% higher without four-phonon scattering, and 1% lower in the relaxation-time approximation. The rise without four-phonon scattering is more than those collisions' share suggests, partly since it rests on modes with little other scattering, which are sampled coarsely.", "Our own correction for the longest sound waves, which phono3py's mesh samples poorly, gives 12% of the conductivity.", "The grains' walls are taken to scatter every phonon. The conductivity in grains includes 0.28 W/(m K) of tunnelling, which was calculated again with the walls' scattering added to the modes' widths. The values by axis within one grain include tunnelling.", "By the fitted force constants, the lowest optical mode at Γ is 44 cm⁻¹, moving the atoms mostly along a, with 87% of its kinetic energy on Ag and 12% on In; and the lowest mode of the waves that double the cell, at q = (0, 0, 1/2), is 20 cm⁻¹, moving the atoms mostly along a, with 58% of its kinetic energy on In, 23% on O (15% on O2) and 19% on Ge. Under 40 cm⁻¹ the fit can be off by tens of cm⁻¹, and can hide a weak instability. A mode can be low because its atoms are heavy, so these shares needn't show which atom is held most loosely.", "A separate calculation of its harmonic spectrum, by frozen waves, found no imaginary mode at its own wavevectors."]}, "run_times": {"this_property": ["Drawing of randomly displaced supercells: 2 s on 4 vCPUs (Intel Xeon).", "r²SCAN single point, 60 runs: from 8 s (44 atoms, 12 k-points) to 20 s (55 atoms, 18 k-points) on 16 vCPUs (AMD EPYC), summing to 11 min.", "r²SCAN single point, 72 runs: from 15 s (33 atoms, 9 k-points) to 30 s (33 atoms, 18 k-points) on 4 vCPUs (AMD EPYC), summing to 27 min.", "r²SCAN DFPT permittivity and Born charges with their ground state (11 atoms, 144 k-points, further k-points of its own for the field's response): 56 s on 16 vCPUs (AMD EPYC).", "phono3py and FourPhonon, phonon Boltzmann transport with three-phonon scattering and randomly sampled four-phonon processes, after a fit of force constants to given forces (11 atoms, 810 three-phonon q-points): 13 min on 16 vCPUs (AMD EPYC).", "Together these used 8.6 vCPU-hours."]}}